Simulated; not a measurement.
{"film": "amorphous Ga₂O₃", "defect": "an oxygen vacancy", "method": "Plane-wave PAW DFT in VASP 6.6.1, with the potentials In_d, Ga_d_GW, Zn, O and H, at 450 eV, in a periodic amorphous cell of about 72 metal atoms, made self-consistent at the one k-point (¼, ¼, ¼). Each run begins with a rough one in PBEsol, which in a charged cell gives a BRMIX warning, as it starts from neutral atoms. Every run is a single point at a structure that r²SCAN relaxed in our DFT code, in a cell that a learned potential had quenched. A defect's structure is a minimum from a search about one site. It needn't be the lowest there, nor its charge the stable one. The cell has one defect for about 100 O, and a uniform background cancels any charge. Its O are matched to the perfect film's by the least movement, which also names any vacant site, and a distance from the defect is from the nearest of that site and its H. The O K edge is the absorption of X-rays by one O's 1s electron, in the dipole approximation, as the mean of three polarisations. The cell is made self-consistent, without spin, with a whole 1s electron or half of one taken from that O and from the cell, in the meta-GGA r²SCAN or LAK. With that density held, the empty levels are found at four special k-points. A line's energy is its level, plus the cost in total energy of the whole hole in the same functional, plus one constant for each method, which puts crystalline ZnO's highest peak at 537.6 eV, the median of seven published spectra, which span 1.1 eV. Lines are Gaussians, 1 eV wide at half height, and there are no vibrations or excitations of a second electron. Everything is for 528 to 548 eV. The edge is where the cross-section first reaches 0.25 Mb, the mean energy is weighted by it, and a peak is a maximum that stands out by 3% of the highest. An initial-state shift is the depth of r²SCAN's 1s level with no hole, less the mean in the perfect cell. For that, the levels of the half of the atoms that lie furthest from the defect are aligned with the perfect cell's. The O is the hydroxyl's, or at a vacancy the one within 4 Å whose level the vacancy changes most, up or down. It's compared with the O at the same site of the perfect film. A film's spectrum would be the mean over all its O. The initial-state shifts aren't corrected for the charged defect's periodic images or background. In, Ga and Zn count as bonded to O within 2.65, 2.35 and 2.5 Å, and to H within 2.45, 2.2 and 2.25, and H to O within 1.3.", "film's_making": "The film is modelled by 8 cubic, periodic and stoichiometric cells of 180 atoms, with no surface and no hydrogen of their own. A learned potential cooled each from a melt, at 10 K/ps from 1,900 to 700 K, at no pressure. r²SCAN relaxed the cells to zero pressure, though a cube keeps a shear stress of about 1 GPa, and aged them: it put a vacancy (neutral, and +2) or a proton at each O, or a hydride beside each metal atom, relaxed, undid that and relaxed again, and kept any form that was over 0.04 eV lower with no O–O or metal–metal bond. A wider search can still find lower ones. A sputtered or ALD film isn't made so, and its structure may differ.", "known_errors": "At three sites in r²SCAN with a whole hole, a 3×3×3 mesh in place of the four k-points changed the cross-section by 1% on average, and moved the edge and peaks by at most 0.1 eV, though a faint peak can come or go. No larger cell was tried, and no second code has repeated a spectrum.", "lab_check": "Six measured peaks of crystalline β-Ga₂O₃, In₂O₃ and Mg(OH)₂ were compared with our nearest ones. On the scale that we had fixed beforehand, from the highest peaks of ZnO and MgO, r²SCAN's with a whole hole were 1.0 eV off on average, or 30% of the peaks' spacing, which misses our bar of 15%. That matched different peaks of MgO, so after seeing the spectra we set the scale here on ZnO alone. On it the miss is 0.5 eV (15%) with a whole hole in either functional, which is no fresh test. Half a hole does as well on the oxides, but gives no separate first peak in the hydroxide. The heights weren't checked, and we found no measured spectrum of a film like these or of a defect.", "series": "O K edges: oxygen vacancies in amorphous Ga₂O₃", "cell": {"name": "cell 3, site 165", "atoms_with_no_defect": "Ga72 O108", "side_Å": 12.74, "film's_density_g/cm³": 5.26}, "charge": "+2", "metals_about_the_vacant_site_in_the_perfect_film": "Ga3", "atoms_within_4_Å_of_the_defect_or_described_below,_by_their_numbers_in_this_cell,_xyz_in_Å": "the vacant site: 0.00 0.00 0.00; O 167: 1.36 0.38 0.91; Ga 68: -0.17 0.98 1.74; Ga 54: -1.70 -0.81 -0.97; O 78: -0.51 -2.21 -0.38; O 75: -0.50 -0.05 -2.32; O 135: -1.87 0.12 1.80; Ga 50: 2.64 0.40 -0.36; O 177: 1.61 1.90 -1.39; O 83: -2.70 0.76 -0.69; O 77: -1.11 2.46 1.14; O 147: 2.30 -0.98 -1.59; Ga 26: 1.07 -2.42 -1.36; Ga 30: 0.30 1.59 -2.58; O 170: 0.49 0.12 3.23; Ga 2: 2.42 -0.43 2.29; O 140: -0.97 -2.37 2.45; O 136: -3.21 -1.77 -0.16; Ga 8: -2.90 1.69 1.54; O 91: -1.12 2.73 -2.22; Ga 31: -1.04 -3.42 0.99; O 93: 1.89 -2.18 2.36; O 102: -2.40 -1.70 -2.67; Ga 51: -2.78 1.96 -2.06", "O": "atom 78", "is": "the most changed O within 4 Å", "neighbours_(and_how_many_O_each_metal_has)": "Ga at 1.87 Å (4 O), Ga at 1.91 Å (4 O), Ga at 1.93 Å (5 O)", "from_the_defect_Å": 2.3, "in_the_perfect_film": "Ga at 1.86 Å (4 O), Ga at 1.89 Å (5 O), Ga at 2.09 Å (5 O)", "moved_from_there_Å": 0.57, "initial-state_shift_in_r²SCAN_eV": 0.81, "of_which_the_change_from_the_perfect_film_eV": 0.98, "absorption_in_the_perfect_film": {"cross-section_in_Mb_at_every_0.5_eV_from_528_eV": {"r²SCAN, whole hole": "0.00 0.00 0.00 0.00 0.00 0.00 0.01 0.03 0.10 0.24 0.50 0.96 1.36 1.31 0.94 0.70 0.61 0.61 0.73 0.88 0.93 0.84 0.69 0.61 0.60 0.59 0.56 0.53 0.50 0.42 0.35 0.35 0.36 0.36 0.34 0.32 0.33 0.33 0.31 0.28 0.30", "r²SCAN, half a hole": "0.00 0.00 0.00 0.00 0.00 0.00 0.02 0.05 0.10 0.19 0.38 0.69 1.07 1.24 1.14 0.95 0.76 0.71 0.79 0.97 1.11 1.05 0.92 0.84 0.80 0.76 0.73 0.72 0.67 0.53 0.46 0.46 0.46 0.43 0.39 0.39 0.41 0.38 0.33 0.32 0.33", "LAK, whole hole": "0.00 0.00 0.00 0.00 0.00 0.00 0.01 0.04 0.11 0.25 0.51 0.96 1.34 1.28 0.92 0.69 0.60 0.61 0.72 0.85 0.88 0.78 0.65 0.58 0.57 0.57 0.54 0.52 0.48 0.42 0.35 0.34 0.35 0.36 0.34 0.32 0.32 0.32 0.29 0.28 0.29"}, "peaks_in_eV_(and_Mb)": {"r²SCAN, whole hole": "534.2 (1.40), 537.9 (0.93)", "r²SCAN, half a hole": "534.5 (1.24), 538.0 (1.12)", "LAK, whole hole": "534.2 (1.37), 537.8 (0.89)"}, "edge_eV": {"r²SCAN, whole hole": 532.54, "r²SCAN, half a hole": 532.69, "LAK, whole hole": 532.5}, "mean_energy_eV": {"r²SCAN, whole hole": 538.57, "r²SCAN, half a hole": 538.98, "LAK, whole hole": 538.53}}, "absorption_with_the_defect": {"cross-section_in_Mb_at_every_0.5_eV_from_528_eV": {"r²SCAN, whole hole": "0.00 0.00 0.00 0.00 0.00 0.00 0.00 0.00 0.00 0.03 0.22 0.79 1.47 1.55 1.12 0.75 0.64 0.77 0.96 0.97 0.77 0.70 0.71 0.63 0.54 0.52 0.48 0.43 0.40 0.40 0.43 0.44 0.44 0.41 0.36 0.31 0.31 0.32 0.32 0.33 0.33", "r²SCAN, half a hole": "0.00 0.00 0.00 0.00 0.00 0.00 0.00 0.00 0.02 0.07 0.20 0.48 0.95 1.32 1.29 0.96 0.82 0.95 1.20 1.15 0.93 0.88 0.86 0.80 0.79 0.72 0.62 0.55 0.52 0.55 0.57 0.58 0.55 0.49 0.41 0.38 0.38 0.37 0.37 0.37 0.35", "LAK, whole hole": "0.00 0.00 0.00 0.00 0.00 0.00 0.00 0.00 0.00 0.04 0.29 0.91 1.50 1.46 1.04 0.71 0.62 0.77 0.96 0.95 0.75 0.67 0.68 0.61 0.51 0.48 0.45 0.41 0.38 0.36 0.39 0.41 0.42 0.42 0.36 0.32 0.31 0.32 0.31 0.32 0.32"}, "peaks_in_eV_(and_Mb)": {"r²SCAN, whole hole": "534.3 (1.61), 537.3 (1.00)", "r²SCAN, half a hole": "534.7 (1.37), 537.2 (1.23), 543.4 (0.58)", "LAK, whole hole": "534.2 (1.57), 537.2 (0.99), 544.1 (0.43)"}, "edge_eV": {"r²SCAN, whole hole": 533.03, "r²SCAN, half a hole": 533.13, "LAK, whole hole": 532.96}, "mean_energy_eV": {"r²SCAN, whole hole": 538.7, "r²SCAN, half a hole": 539.14, "LAK, whole hole": 538.64}}, "change_from_the_perfect_film_eV": {"edge": {"r²SCAN, whole hole": 0.5, "r²SCAN, half a hole": 0.43, "LAK, whole hole": 0.45}, "mean energy": {"r²SCAN, whole hole": 0.13, "r²SCAN, half a hole": 0.16, "LAK, whole hole": 0.11}}, "run_times": ["r²SCAN ground state, with core levels and field gradients, in VASP, 2 runs (179 to 180 atoms): 475 to 669 s each on 16 vCPUs (AMD EPYC, Intel Xeon).", "r²SCAN single point with a core hole, and its absorption at that density, in VASP, 2 runs (179 to 180 atoms): 1,933 to 2,690 s each on 16 vCPUs (AMD EPYC, Intel Xeon).", "r²SCAN single point with half a core hole, and its absorption at that density, in VASP, 2 runs (179 to 180 atoms): 2,001 to 2,860 s each on 16 vCPUs (AMD EPYC, Intel Xeon).", "LAK single point with a core hole, and its absorption at that density, in VASP, 2 runs (179 to 180 atoms): 1,888 to 2,904 s each on 16 vCPUs (AMD EPYC, Intel Xeon).", "LAK ground state, with core levels and field gradients, in VASP, 2 runs (179 to 180 atoms): 823 to 1,009 s each on 16 vCPUs (AMD EPYC, Intel Xeon)."]}